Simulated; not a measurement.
{"formula": "La3ZnIn2", "space_group": "P-3m1", "property": "Bader charges", "method": {"name": "r²SCAN, with Bader's analysis of the density", "program": "our DFT code", "known_error": "In our tests on over 100 crystals, our DFT code's and VASP's mean charges of an element differed by 0.01 e in the median, and by about 0.3 e at most, in perchlorates, where our DFT code's match a calculation with all the electrons."}, "notes": ["Sites are numbered by element in the order of the structure's list, and are given only where an element's atoms differ by 0.05 e or more.", "A Bader charge is not an oxidation state: in a salt it's usually smaller, and in an alloy it also counts how the atoms share the space.", "Our own script averages the atoms' charges, and gives any maximum of the density on a bond between two like atoms of a non-metal or metalloid to those atoms.", "Electrons between the atoms, as in an electride, count as an atom's unless the density has a maximum there."], "caution": "The crystal's structure or ground state is in some doubt; see the notes after the results.", "values": {"mean_charges_e": {"La": 1.19, "Zn": -0.94, "In": -1.32}, "charges_of_unlike_sites_e": {"In1": -1.48, "In2": -1.13, "In3": -1.34}, "mean_basin_volumes_Å3": {"La": 26.4, "Zn": 28.3, "In": 35.9}}, "structure": {"cell": {"a": 5.525, "c": 13.549}, "sites": [["La", "2c", 0, 0, 0.2442], ["La", "2d", "1/3", "2/3", 0.083], ["La", "2d", "1/3", "2/3", 0.5897], ["Zn", "2d", "1/3", "2/3", 0.8352], ["In", "1a", 0, 0, 0], ["In", "1b", 0, 0, 0.5], ["In", "2d", "1/3", "2/3", 0.3313]], "relaxed_in": "r²SCAN", "starting_structure": "a calculated one from the Alexandria database"}, "ground_state": {"method": "r²SCAN", "program": "our DFT code", "energy_above_hull_meV_per_atom": 30, "magnetic_order": "none"}, "notes_on_the_results": {"notes": ["The remaining notes are on the crystal's structure and ground state.", "Another structure of this formula, one from Alexandria in space group P4/mmm, lies 14 meV per atom below the crystal."]}, "run_times": {"this_property": ["Our DFT code, r²SCAN single point with Bader charges (12 atoms, 243 k-points): 32 s on 4 vCPUs (AMD EPYC)."]}}